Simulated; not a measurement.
{"formula": "Cu6As4S9", "space_group": "P1", "property": "refractive index and optical absorption", "method": {"name": "r²SCAN by independent particles, moved to HSE06's gap, without excitons, local fields, phonons or spin–orbit coupling", "program": "dft", "known_error": "In our tests on 54 crystals with direct gaps over 1.2 eV, it missed the refractive index measured below the gap by 3% on average, while Abbe numbers were about a quarter too high, and absorption near the edge was often only half the measured."}, "notes": ["The onsets share the error of HSE06's gap. In our tests on 80 compounds of Cu or Ag, HSE06 missed the measured gap by 0.35 eV on average, and was usually too narrow.", "The remaining notes are on the crystal's structure and ground state.", "r²SCAN puts Cu's and Ag's filled d levels too high, so such a compound's gap is typically 0.6 to 1.1 eV too narrow, and can close."], "caution": "Some of these results are doubtful; see the notes after them.", "structure": {"cell": {"a": 9.078, "b": 9.07, "c": 9.829, "alpha": 90.11, "beta": 107.75, "gamma": 109.44}, "sites": [["Cu", "1a", 0, 0, 0], ["Cu", "1a", 0.0441, 0.3502, 0.8063], ["Cu", "1a", 0.1327, 0.0503, 0.3971], ["Cu", "1a", 0.3369, 0.4508, 0.5994], ["Cu", "1a", 0.378, 0.7764, 0.4043], ["Cu", "1a", 0.4468, 0.143, 0.1904], ["Cu", "1a", 0.4979, 0.4978, 0.9969], ["Cu", "1a", 0.5759, 0.1692, 0.6014], ["Cu", "1a", 0.647, 0.5259, 0.3848], ["Cu", "1a", 0.6911, 0.9051, 0.1918], ["Cu", "1a", 0.8043, 0.5962, 0.8066], ["Cu", "1a", 0.8518, 0.9369, 0.6099], ["As", "1a", 0.091, 0.6983, 0.6134], ["As", "1a", 0.1764, 0.3894, 0.2177], ["As", "1a", 0.2558, 0.7536, 0.999], ["As", "1a", 0.2811, 0.0657, 0.7817], ["As", "1a", 0.5095, 0.8319, 0.7843], ["As", "1a", 0.756, 0.2549, 1.0007], ["As", "1a", 0.8713, 0.2854, 0.3738], ["As", "1a", 0.9286, 0.6106, 0.2052], ["S", "1a", 0.054, 0.1022, 0.8004], ["S", "1a", 0.0816, 0.4387, 0.5982], ["S", "1a", 0.1313, 0.7963, 0.3941], ["S", "1a", 0.2015, 0.1509, 0.2019], ["S", "1a", 0.2493, 0.4914, 1.0094], ["S", "1a", 0.3359, 0.1976, 0.6002], ["S", "1a", 0.4014, 0.5328, 0.3963], ["S", "1a", 0.4363, 0.8856, 0.2058], ["S", "1a", 0.4889, 0.2433, 0.9887], ["S", "1a", 0.549, 0.5988, 0.7955], ["S", "1a", 0.5932, 0.9258, 0.5995], ["S", "1a", 0.6343, 0.2735, 0.4048], ["S", "1a", 0.6999, 0.6543, 0.1972], ["S", "1a", 0.7409, 0.9893, 0.9866], ["S", "1a", 0.7831, 0.3352, 0.7942], ["S", "1a", 0.8367, 0.6815, 0.5946], ["S", "1a", 0.8799, 0.0429, 0.4027], ["S", "1a", 0.9964, 0.7473, 0.0107]], "relaxed_in": "r²SCAN", "starting_structure": "a measured one from the Crystallography Open Database"}, "values": {"refractive_index_at_long_wavelengths": 3.32, "electronic_permittivity": 11.0, "refractive_index_at_589_nm": 3.96, "refractive_index_at_589_nm_by_polarisation": {"at 43° from b": 3.81, "at 47° from b": 4.0, "at 32° from a": 4.07}, "birefringence_at_long_wavelengths": 0.09, "birefringence_at_589_nm": 0.254, "abbe_number": null, "onset_of_direct_absorption_at_1_per_μm_eV": 1.4, "onset_above_band_gap_eV": 0.29, "onset_of_direct_absorption_at_10_per_μm_eV": 1.75, "direct_absorption_at_589_nm_per_μm": 27, "efficiency_of_an_ideal_solar_cell_0.5_μm_thick_by_direct_absorption_percent": 27.3}, "ground_state": {"method": "r²SCAN", "program": "dft", "energy_above_hull_meV_per_atom": 32, "magnetic_order": "none"}, "notes_on_the_results": {"notes": ["Every transition is moved up by 0.61 eV, which makes the least direct gap 1.14 eV, as in HSE06. The band gap in HSE06 is 1.11 eV, and without phonons nothing is absorbed between the two.", "The transition across r²SCAN's least direct gap, at Γ, is weak: its Kane energy 2|p|²/m is 0.03 eV, as a mean over polarisations. The first transition at that point whose mean Kane energy is 1 eV or more lies 0.36 eV higher.", "Some polarisation reaches 1 per μm at 1.24 eV, and at 1.43 eV all of them do, a spread of 0.19 eV. The first polarisation lies at 37° from a and the last at 37° from c, 87° apart.", "Up to 8 eV, the mean ε₂, smoothed, has a peak of 9.9 at 2.2 eV.", "Light of 589 nm lies above the direct gap, so the index there is the real part of a complex one, which we haven't tested and which can change fast with the wavelength. The mean index doesn't rise from 656 nm to 486, where it is 4.18 and 3.47, so it has no Abbe number.", "Sunlight (AM1.5G) offers 44.1 mA/cm² above the band gap of 1.11 eV, of which a film 500 nm thick on a mirror, with no reflection at its front, absorbs 36.5. With only the radiative loss of a perfect absorber with that gap, a film's efficiency would be 27.3%. That is as uncertain as the absorption near the edge.", "The shift exceeds the gap that it corrects, so the strength of the absorption near the edge is uncertain. Local fields, which are strong in a molecule or a molecular ion, would lower the index most along its bonds, and can halve the birefringence."]}, "run_times": {"this_property": ["HSE06 single point with band energies (38 atoms, 12 k-points, bands at 8 k-points): 3.2 min on 32 vCPUs (AMD EPYC).", "r²SCAN single point with independent-particle optics, 2 runs (38 atoms, 48 k-points): 3.9 min (1 k-point for the optics, 52 empty bands) and 75 min (140 empty bands) on 16 vCPUs (AMD EPYC).", "Together these used 23 vCPU-hours."]}}